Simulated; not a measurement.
{"series": "the passivants of one O vacancy (at O53, a vacancy of O) in a stack of amorphous Al₂O₃ on bixbyite In₂O₃(001), by the passivant", "what_changes": "the passivant", "about": "These values are gathered from the members' own records, and the series may have further members that aren't given here. A pair of members is compared in the methods that have both. The methods disagree on it if two put it in opposite orders, each by more than any stated margin, and it's otherwise too close to tell if one is within that margin. Signs are counted likewise. A percentage is null where the mean size is within the margin. Agreement between methods doesn't show that they're right.", "quantities": [{"quantity": "the binding energy against the free atoms or radicals, in eV, with the Fermi level at mid-gap in bixbyite In₂O₃", "methods_and_checks": ["Plane-wave PAW DFT, with waves that fade out about a cutoff of 510 eV and end at 561, the one k-point (¼, ¼, ¼) and 0.01 eV of Gaussian smearing. The meta-GGA r²SCAN and the screened hybrid HSE06 each relaxed all the atoms, at a fixed lattice. The learned potential PET-MAD proposed the forms. Each defect is in its lowest held charge, and a group such as OH is whole unless a note says otherwise. A layer's band edges are calculated apart, in the same functional on a k-mesh, and lined up by the potential at its inner atoms. They are the bulk material's, and lack a thin layer's confinement, though a monolayer's are those of the lone sheet. A crystal's have r²SCAN's shift from spin–orbit coupling, which nothing else has, and a glass's lie in the tails of its bands. Against 10 measured activation energies of H₂'s reaction with dangling bonds and of the H's loss, with zero-point terms, HSE06 was 0.35 eV off on average (16% of their size). That missed our marks, but beat predicting no change between like cases. The others' mean misses were: HISS 0.36 eV (17%), r²SCAN 0.39 eV (18%). At the Si and Ge of a channel, its barriers counted from H₂ in the gas were on average 0.33 eV too low (21%), and its energies to free an H atom 0.48 eV too high (18%). Some of the measured barriers count from H₂ dissolved in the oxide, which could move that first error by 0.1 eV (6%) either way. Those are all in Si, SiGe, SiC or SiO₂, and no other material's, passivant's or step's energy was checked. r²SCAN's anharmonic X–H stretches were on average 2.6% from 12 measured ones, some of them on free surfaces. That failed our check, as it did no better between like cases than predicting no change. Against 10 measured levels of dangling bonds at Si and SiC under SiO₂, HSE06 was 0.58 eV off on average (28% of the gap). That failed our check, as it did no better between like cases than predicting no change. On Si its +1/0 levels were on average 0.31 eV too low (28%), and its 0/−1 levels 0.13 eV too high (12%). On SiC those of a C adatom over a second-layer C, which may not be the measured centre, were 2.01 eV too high (62%). Against 46 measured levels of main-group defects in bulk crystals, placed in the middle of such stacks' channels, HSE06 gave a value for 43, and was 0.13 eV off on average (7% of the gap). That missed our marks, but beat predicting no change between like cases. Against 24 measured levels of transition metals placed likewise, HSE06 was 0.18 eV off on average (13% of the gap). That passed our check. Against 9 measured levels in insulators, which are less surely assigned, HSE06 gave a value for 7, and was 0.54 eV off on average (8% of the insulator's calculated gap), mostly too low. That missed our marks, but beat predicting no change between like cases. Against 36 measured valence offsets at insulators, HSE06 was 0.73 eV off on average (36% of their size), mostly too low. That missed our marks, but beat predicting no change between like cases. HSE06's isotropic hyperfine couplings were a median of 22% from 9 measured ones. That missed our marks, but beat predicting no change between like cases. On amorphous Al₂O₃ on bixbyite In₂O₃(001): The disorder of so small a cell leaves a built-in field of about 0.5 V/nm in the film, in HSE06, which shifts its levels with depth."], "members": [{"member": "2 F", "note": "At mid-gap HSE06 has the charge +2 when bare, and 0 with the passivant.", "HSE06": 6.31, "HISS": 6.58, "r²SCAN": 7.63}, {"member": "2 H", "note": "At mid-gap HSE06 has the charge +2 when bare, and +4 with the passivant. In HSE06's charge +4 the passivant has left the vacancy's neighbours, and bonds only to O74 and O68. That charge's energies and levels are those of the open vacancy with the passivant beside it. In HSE06's charge +3 the passivant has left the vacancy's neighbours, and bonds only to O74 and O68. That charge's energies and levels are those of the open vacancy with the passivant beside it.", "HSE06": 6.11, "HISS": 6.4, "r²SCAN": 5.49}, {"member": "Cl", "note": "At mid-gap HSE06 has the charge +2 when bare, and +1 with the passivant.", "HISS": 1.52, "r²SCAN": 1.96}, {"member": "F", "note": "At mid-gap HSE06 has the charge +2 when bare, and +1 with the passivant.", "HSE06": 4.39, "HISS": 4.53, "r²SCAN": 4.99}, {"member": "H", "note": "At mid-gap HSE06 has the charge +2 when bare, and +3 with the passivant. In HSE06's charge +3 the passivant has left the vacancy's neighbours, and bonds only to O74. That charge's energies and levels are those of the open vacancy with the passivant beside it. In HSE06's charge +2 the passivant has left the vacancy's neighbours, and bonds only to O74. That charge's energies and levels are those of the open vacancy with the passivant beside it.", "HSE06": 3.3, "HISS": 3.45, "r²SCAN": 2.96}, {"member": "N", "note": "At mid-gap HSE06 has the charge +2 when bare, and +2 with the passivant. With the passivant: In r²SCAN the search found a lower electronic state for charge +5, whose energy is given without a relaxation of its own. With the passivant: In HSE06 these atoms have left their sites in the clean stack, by up to 2.9 Å: in charge +5, +4 and +3, O75. The energies and levels of such a charge include that rearrangement. With the passivant: In HSE06 the far atoms' potential fits the model of charge +5 and +4 poorly, so its correction is less sure. "}]}, {"quantity": "the energy that passivation takes up, in eV, with atoms exchanged with their elements and the Fermi level at mid-gap in bixbyite In₂O₃", "methods_and_checks": ["Plane-wave PAW DFT, with waves that fade out about a cutoff of 510 eV and end at 561, the one k-point (¼, ¼, ¼) and 0.01 eV of Gaussian smearing. The meta-GGA r²SCAN and the screened hybrid HSE06 each relaxed all the atoms, at a fixed lattice. The learned potential PET-MAD proposed the forms. Each defect is in its lowest held charge, and a group such as OH is whole unless a note says otherwise. A layer's band edges are calculated apart, in the same functional on a k-mesh, and lined up by the potential at its inner atoms. They are the bulk material's, and lack a thin layer's confinement, though a monolayer's are those of the lone sheet. A crystal's have r²SCAN's shift from spin–orbit coupling, which nothing else has, and a glass's lie in the tails of its bands. Against 10 measured activation energies of H₂'s reaction with dangling bonds and of the H's loss, with zero-point terms, HSE06 was 0.35 eV off on average (16% of their size). That missed our marks, but beat predicting no change between like cases. The others' mean misses were: HISS 0.36 eV (17%), r²SCAN 0.39 eV (18%). At the Si and Ge of a channel, its barriers counted from H₂ in the gas were on average 0.33 eV too low (21%), and its energies to free an H atom 0.48 eV too high (18%). Some of the measured barriers count from H₂ dissolved in the oxide, which could move that first error by 0.1 eV (6%) either way. Those are all in Si, SiGe, SiC or SiO₂, and no other material's, passivant's or step's energy was checked. r²SCAN's anharmonic X–H stretches were on average 2.6% from 12 measured ones, some of them on free surfaces. That failed our check, as it did no better between like cases than predicting no change. Against 10 measured levels of dangling bonds at Si and SiC under SiO₂, HSE06 was 0.58 eV off on average (28% of the gap). That failed our check, as it did no better between like cases than predicting no change. On Si its +1/0 levels were on average 0.31 eV too low (28%), and its 0/−1 levels 0.13 eV too high (12%). On SiC those of a C adatom over a second-layer C, which may not be the measured centre, were 2.01 eV too high (62%). Against 46 measured levels of main-group defects in bulk crystals, placed in the middle of such stacks' channels, HSE06 gave a value for 43, and was 0.13 eV off on average (7% of the gap). That missed our marks, but beat predicting no change between like cases. Against 24 measured levels of transition metals placed likewise, HSE06 was 0.18 eV off on average (13% of the gap). That passed our check. Against 9 measured levels in insulators, which are less surely assigned, HSE06 gave a value for 7, and was 0.54 eV off on average (8% of the insulator's calculated gap), mostly too low. That missed our marks, but beat predicting no change between like cases. Against 36 measured valence offsets at insulators, HSE06 was 0.73 eV off on average (36% of their size), mostly too low. That missed our marks, but beat predicting no change between like cases. HSE06's isotropic hyperfine couplings were a median of 22% from 9 measured ones. That missed our marks, but beat predicting no change between like cases. On amorphous Al₂O₃ on bixbyite In₂O₃(001): The disorder of so small a cell leaves a built-in field of about 0.5 V/nm in the film, in HSE06, which shifts its levels with depth."], "members": [{"member": "2 F", "note": "At mid-gap HSE06 has the charge +2 when bare, and 0 with the passivant.", "HSE06": -4.75, "HISS": -5.28, "r²SCAN": -5.91}, {"member": "2 H", "note": "At mid-gap HSE06 has the charge +2 when bare, and +4 with the passivant. In HSE06's charge +4 the passivant has left the vacancy's neighbours, and bonds only to O74 and O68. That charge's energies and levels are those of the open vacancy with the passivant beside it. In HSE06's charge +3 the passivant has left the vacancy's neighbours, and bonds only to O74 and O68. That charge's energies and levels are those of the open vacancy with the passivant beside it.", "HSE06": -1.58, "HISS": -1.88, "r²SCAN": -0.82}, {"member": "Cl", "note": "At mid-gap HSE06 has the charge +2 when bare, and +1 with the passivant.", "HSE06": -0.09}, {"member": "F", "note": "At mid-gap HSE06 has the charge +2 when bare, and +1 with the passivant.", "HSE06": -3.61, "HISS": -3.88, "r²SCAN": -4.13}, {"member": "H", "note": "At mid-gap HSE06 has the charge +2 when bare, and +3 with the passivant. In HSE06's charge +3 the passivant has left the vacancy's neighbours, and bonds only to O74. That charge's energies and levels are those of the open vacancy with the passivant beside it. In HSE06's charge +2 the passivant has left the vacancy's neighbours, and bonds only to O74. That charge's energies and levels are those of the open vacancy with the passivant beside it.", "r²SCAN": -0.63}, {"member": "N", "note": "At mid-gap HSE06 has the charge +2 when bare, and +2 with the passivant. With the passivant: In r²SCAN the search found a lower electronic state for charge +5, whose energy is given without a relaxation of its own. With the passivant: In HSE06 these atoms have left their sites in the clean stack, by up to 2.9 Å: in charge +5, +4 and +3, O75. The energies and levels of such a charge include that rearrangement. With the passivant: In HSE06 the far atoms' potential fits the model of charge +5 and +4 poorly, so its correction is less sure. "}]}, {"quantity": "the level +4/+3 with the passivant, in eV over the valence edge of bixbyite In₂O₃", "methods_and_checks": ["Plane-wave PAW DFT, with waves that fade out about a cutoff of 510 eV and end at 561, the one k-point (¼, ¼, ¼) and 0.01 eV of Gaussian smearing. The meta-GGA r²SCAN and the screened hybrid HSE06 each relaxed all the atoms, at a fixed lattice. The learned potential PET-MAD proposed the forms. Each defect is in its lowest held charge, and a group such as OH is whole unless a note says otherwise. A layer's band edges are calculated apart, in the same functional on a k-mesh, and lined up by the potential at its inner atoms. They are the bulk material's, and lack a thin layer's confinement, though a monolayer's are those of the lone sheet. A crystal's have r²SCAN's shift from spin–orbit coupling, which nothing else has, and a glass's lie in the tails of its bands. Against 10 measured activation energies of H₂'s reaction with dangling bonds and of the H's loss, with zero-point terms, HSE06 was 0.35 eV off on average (16% of their size). That missed our marks, but beat predicting no change between like cases. The others' mean misses were: HISS 0.36 eV (17%), r²SCAN 0.39 eV (18%). At the Si and Ge of a channel, its barriers counted from H₂ in the gas were on average 0.33 eV too low (21%), and its energies to free an H atom 0.48 eV too high (18%). Some of the measured barriers count from H₂ dissolved in the oxide, which could move that first error by 0.1 eV (6%) either way. Those are all in Si, SiGe, SiC or SiO₂, and no other material's, passivant's or step's energy was checked. r²SCAN's anharmonic X–H stretches were on average 2.6% from 12 measured ones, some of them on free surfaces. That failed our check, as it did no better between like cases than predicting no change. Against 10 measured levels of dangling bonds at Si and SiC under SiO₂, HSE06 was 0.58 eV off on average (28% of the gap). That failed our check, as it did no better between like cases than predicting no change. On Si its +1/0 levels were on average 0.31 eV too low (28%), and its 0/−1 levels 0.13 eV too high (12%). On SiC those of a C adatom over a second-layer C, which may not be the measured centre, were 2.01 eV too high (62%). Against 46 measured levels of main-group defects in bulk crystals, placed in the middle of such stacks' channels, HSE06 gave a value for 43, and was 0.13 eV off on average (7% of the gap). That missed our marks, but beat predicting no change between like cases. Against 24 measured levels of transition metals placed likewise, HSE06 was 0.18 eV off on average (13% of the gap). That passed our check. Against 9 measured levels in insulators, which are less surely assigned, HSE06 gave a value for 7, and was 0.54 eV off on average (8% of the insulator's calculated gap), mostly too low. That missed our marks, but beat predicting no change between like cases. Against 36 measured valence offsets at insulators, HSE06 was 0.73 eV off on average (36% of their size), mostly too low. That missed our marks, but beat predicting no change between like cases. HSE06's isotropic hyperfine couplings were a median of 22% from 9 measured ones. That missed our marks, but beat predicting no change between like cases. On amorphous Al₂O₃ on bixbyite In₂O₃(001): The disorder of so small a cell leaves a built-in field of about 0.5 V/nm in the film, in HSE06, which shifts its levels with depth."], "members": [{"member": "2 H", "note": "In HSE06 these two charges are never the lowest together. In HSE06's charge +4 the passivant has left the vacancy's neighbours, and bonds only to O74 and O68. That charge's energies and levels are those of the open vacancy with the passivant beside it. In HSE06's charge +3 the passivant has left the vacancy's neighbours, and bonds only to O74 and O68. That charge's energies and levels are those of the open vacancy with the passivant beside it.", "HSE06": 2.12, "HISS": 2.91, "TASK": 1.8, "r²SCAN": 1.29}, {"member": "N", "note": "In HSE06 these two charges are never the lowest together. With the passivant: In r²SCAN the search found a lower electronic state for charge +5, whose energy is given without a relaxation of its own. With the passivant: In HSE06 these atoms have left their sites in the clean stack, by up to 2.9 Å: in charge +5, +4 and +3, O75. The energies and levels of such a charge include that rearrangement. With the passivant: In HSE06 the far atoms' potential fits the model of charge +5 and +4 poorly, so its correction is less sure. "}]}, {"quantity": "the level +4/+2 with the passivant, in eV over the valence edge of bixbyite In₂O₃", "methods_and_checks": ["Plane-wave PAW DFT, with waves that fade out about a cutoff of 510 eV and end at 561, the one k-point (¼, ¼, ¼) and 0.01 eV of Gaussian smearing. The meta-GGA r²SCAN and the screened hybrid HSE06 each relaxed all the atoms, at a fixed lattice. The learned potential PET-MAD proposed the forms. Each defect is in its lowest held charge, and a group such as OH is whole unless a note says otherwise. A layer's band edges are calculated apart, in the same functional on a k-mesh, and lined up by the potential at its inner atoms. They are the bulk material's, and lack a thin layer's confinement, though a monolayer's are those of the lone sheet. A crystal's have r²SCAN's shift from spin–orbit coupling, which nothing else has, and a glass's lie in the tails of its bands. Against 10 measured activation energies of H₂'s reaction with dangling bonds and of the H's loss, with zero-point terms, HSE06 was 0.35 eV off on average (16% of their size). That missed our marks, but beat predicting no change between like cases. The others' mean misses were: HISS 0.36 eV (17%), r²SCAN 0.39 eV (18%). At the Si and Ge of a channel, its barriers counted from H₂ in the gas were on average 0.33 eV too low (21%), and its energies to free an H atom 0.48 eV too high (18%). Some of the measured barriers count from H₂ dissolved in the oxide, which could move that first error by 0.1 eV (6%) either way. Those are all in Si, SiGe, SiC or SiO₂, and no other material's, passivant's or step's energy was checked. r²SCAN's anharmonic X–H stretches were on average 2.6% from 12 measured ones, some of them on free surfaces. That failed our check, as it did no better between like cases than predicting no change. Against 10 measured levels of dangling bonds at Si and SiC under SiO₂, HSE06 was 0.58 eV off on average (28% of the gap). That failed our check, as it did no better between like cases than predicting no change. On Si its +1/0 levels were on average 0.31 eV too low (28%), and its 0/−1 levels 0.13 eV too high (12%). On SiC those of a C adatom over a second-layer C, which may not be the measured centre, were 2.01 eV too high (62%). Against 46 measured levels of main-group defects in bulk crystals, placed in the middle of such stacks' channels, HSE06 gave a value for 43, and was 0.13 eV off on average (7% of the gap). That missed our marks, but beat predicting no change between like cases. Against 24 measured levels of transition metals placed likewise, HSE06 was 0.18 eV off on average (13% of the gap). That passed our check. Against 9 measured levels in insulators, which are less surely assigned, HSE06 gave a value for 7, and was 0.54 eV off on average (8% of the insulator's calculated gap), mostly too low. That missed our marks, but beat predicting no change between like cases. Against 36 measured valence offsets at insulators, HSE06 was 0.73 eV off on average (36% of their size), mostly too low. That missed our marks, but beat predicting no change between like cases. HSE06's isotropic hyperfine couplings were a median of 22% from 9 measured ones. That missed our marks, but beat predicting no change between like cases. On amorphous Al₂O₃ on bixbyite In₂O₃(001): The disorder of so small a cell leaves a built-in field of about 0.5 V/nm in the film, in HSE06, which shifts its levels with depth."], "members": [{"member": "2 H", "note": "In HSE06's charge +4 the passivant has left the vacancy's neighbours, and bonds only to O74 and O68. That charge's energies and levels are those of the open vacancy with the passivant beside it. In HSE06's charge +3 the passivant has left the vacancy's neighbours, and bonds only to O74 and O68. That charge's energies and levels are those of the open vacancy with the passivant beside it.", "HSE06": 1.81, "HISS": 2.41, "TASK": 1.04, "r²SCAN": 0.99}, {"member": "N", "note": "With the passivant: In r²SCAN the search found a lower electronic state for charge +5, whose energy is given without a relaxation of its own. With the passivant: In HSE06 these atoms have left their sites in the clean stack, by up to 2.9 Å: in charge +5, +4 and +3, O75. The energies and levels of such a charge include that rearrangement. With the passivant: In HSE06 the far atoms' potential fits the model of charge +5 and +4 poorly, so its correction is less sure. ", "TASK": 0.05}]}, {"quantity": "the level +3/+2 with the passivant, in eV over the valence edge of bixbyite In₂O₃", "methods_and_checks": ["Plane-wave PAW DFT, with waves that fade out about a cutoff of 510 eV and end at 561, the one k-point (¼, ¼, ¼) and 0.01 eV of Gaussian smearing. The meta-GGA r²SCAN and the screened hybrid HSE06 each relaxed all the atoms, at a fixed lattice. The learned potential PET-MAD proposed the forms. Each defect is in its lowest held charge, and a group such as OH is whole unless a note says otherwise. A layer's band edges are calculated apart, in the same functional on a k-mesh, and lined up by the potential at its inner atoms. They are the bulk material's, and lack a thin layer's confinement, though a monolayer's are those of the lone sheet. A crystal's have r²SCAN's shift from spin–orbit coupling, which nothing else has, and a glass's lie in the tails of its bands. Against 10 measured activation energies of H₂'s reaction with dangling bonds and of the H's loss, with zero-point terms, HSE06 was 0.35 eV off on average (16% of their size). That missed our marks, but beat predicting no change between like cases. The others' mean misses were: HISS 0.36 eV (17%), r²SCAN 0.39 eV (18%). At the Si and Ge of a channel, its barriers counted from H₂ in the gas were on average 0.33 eV too low (21%), and its energies to free an H atom 0.48 eV too high (18%). Some of the measured barriers count from H₂ dissolved in the oxide, which could move that first error by 0.1 eV (6%) either way. Those are all in Si, SiGe, SiC or SiO₂, and no other material's, passivant's or step's energy was checked. r²SCAN's anharmonic X–H stretches were on average 2.6% from 12 measured ones, some of them on free surfaces. That failed our check, as it did no better between like cases than predicting no change. Against 10 measured levels of dangling bonds at Si and SiC under SiO₂, HSE06 was 0.58 eV off on average (28% of the gap). That failed our check, as it did no better between like cases than predicting no change. On Si its +1/0 levels were on average 0.31 eV too low (28%), and its 0/−1 levels 0.13 eV too high (12%). On SiC those of a C adatom over a second-layer C, which may not be the measured centre, were 2.01 eV too high (62%). Against 46 measured levels of main-group defects in bulk crystals, placed in the middle of such stacks' channels, HSE06 gave a value for 43, and was 0.13 eV off on average (7% of the gap). That missed our marks, but beat predicting no change between like cases. Against 24 measured levels of transition metals placed likewise, HSE06 was 0.18 eV off on average (13% of the gap). That passed our check. Against 9 measured levels in insulators, which are less surely assigned, HSE06 gave a value for 7, and was 0.54 eV off on average (8% of the insulator's calculated gap), mostly too low. That missed our marks, but beat predicting no change between like cases. Against 36 measured valence offsets at insulators, HSE06 was 0.73 eV off on average (36% of their size), mostly too low. That missed our marks, but beat predicting no change between like cases. HSE06's isotropic hyperfine couplings were a median of 22% from 9 measured ones. That missed our marks, but beat predicting no change between like cases. On amorphous Al₂O₃ on bixbyite In₂O₃(001): The disorder of so small a cell leaves a built-in field of about 0.5 V/nm in the film, in HSE06, which shifts its levels with depth."], "members": [{"member": "2 H", "note": "In HSE06 these two charges are never the lowest together. In HSE06's charge +4 the passivant has left the vacancy's neighbours, and bonds only to O74 and O68. That charge's energies and levels are those of the open vacancy with the passivant beside it. In HSE06's charge +3 the passivant has left the vacancy's neighbours, and bonds only to O74 and O68. That charge's energies and levels are those of the open vacancy with the passivant beside it.", "HSE06": 1.49, "HISS": 1.92, "TASK": 0.29, "r²SCAN": 0.7}, {"member": "H", "note": "In HSE06 these two charges are never the lowest together. In HSE06's charge +3 the passivant has left the vacancy's neighbours, and bonds only to O74. That charge's energies and levels are those of the open vacancy with the passivant beside it. In HSE06's charge +2 the passivant has left the vacancy's neighbours, and bonds only to O74. That charge's energies and levels are those of the open vacancy with the passivant beside it.", "HSE06": 2.35, "HISS": 3.1, "TASK": 2.0, "r²SCAN": 1.5}, {"member": "N", "note": "In HSE06 these two charges are never the lowest together. With the passivant: In r²SCAN the search found a lower electronic state for charge +5, whose energy is given without a relaxation of its own. With the passivant: In HSE06 these atoms have left their sites in the clean stack, by up to 2.9 Å: in charge +5, +4 and +3, O75. The energies and levels of such a charge include that rearrangement. With the passivant: In HSE06 the far atoms' potential fits the model of charge +5 and +4 poorly, so its correction is less sure. ", "TASK": -0.01}]}, {"quantity": "the level +2/+1 with the passivant, in eV over the valence edge of bixbyite In₂O₃", "methods_and_checks": ["Plane-wave PAW DFT, with waves that fade out about a cutoff of 510 eV and end at 561, the one k-point (¼, ¼, ¼) and 0.01 eV of Gaussian smearing. The meta-GGA r²SCAN and the screened hybrid HSE06 each relaxed all the atoms, at a fixed lattice. The learned potential PET-MAD proposed the forms. Each defect is in its lowest held charge, and a group such as OH is whole unless a note says otherwise. A layer's band edges are calculated apart, in the same functional on a k-mesh, and lined up by the potential at its inner atoms. They are the bulk material's, and lack a thin layer's confinement, though a monolayer's are those of the lone sheet. A crystal's have r²SCAN's shift from spin–orbit coupling, which nothing else has, and a glass's lie in the tails of its bands. Against 10 measured activation energies of H₂'s reaction with dangling bonds and of the H's loss, with zero-point terms, HSE06 was 0.35 eV off on average (16% of their size). That missed our marks, but beat predicting no change between like cases. The others' mean misses were: HISS 0.36 eV (17%), r²SCAN 0.39 eV (18%). At the Si and Ge of a channel, its barriers counted from H₂ in the gas were on average 0.33 eV too low (21%), and its energies to free an H atom 0.48 eV too high (18%). Some of the measured barriers count from H₂ dissolved in the oxide, which could move that first error by 0.1 eV (6%) either way. Those are all in Si, SiGe, SiC or SiO₂, and no other material's, passivant's or step's energy was checked. r²SCAN's anharmonic X–H stretches were on average 2.6% from 12 measured ones, some of them on free surfaces. That failed our check, as it did no better between like cases than predicting no change. Against 10 measured levels of dangling bonds at Si and SiC under SiO₂, HSE06 was 0.58 eV off on average (28% of the gap). That failed our check, as it did no better between like cases than predicting no change. On Si its +1/0 levels were on average 0.31 eV too low (28%), and its 0/−1 levels 0.13 eV too high (12%). On SiC those of a C adatom over a second-layer C, which may not be the measured centre, were 2.01 eV too high (62%). Against 46 measured levels of main-group defects in bulk crystals, placed in the middle of such stacks' channels, HSE06 gave a value for 43, and was 0.13 eV off on average (7% of the gap). That missed our marks, but beat predicting no change between like cases. Against 24 measured levels of transition metals placed likewise, HSE06 was 0.18 eV off on average (13% of the gap). That passed our check. Against 9 measured levels in insulators, which are less surely assigned, HSE06 gave a value for 7, and was 0.54 eV off on average (8% of the insulator's calculated gap), mostly too low. That missed our marks, but beat predicting no change between like cases. Against 36 measured valence offsets at insulators, HSE06 was 0.73 eV off on average (36% of their size), mostly too low. That missed our marks, but beat predicting no change between like cases. HSE06's isotropic hyperfine couplings were a median of 22% from 9 measured ones. That missed our marks, but beat predicting no change between like cases. On amorphous Al₂O₃ on bixbyite In₂O₃(001): The disorder of so small a cell leaves a built-in field of about 0.5 V/nm in the film, in HSE06, which shifts its levels with depth."], "members": [{"member": "H", "note": "In HSE06 these two charges are never the lowest together. In HSE06's charge +3 the passivant has left the vacancy's neighbours, and bonds only to O74. That charge's energies and levels are those of the open vacancy with the passivant beside it. In HSE06's charge +2 the passivant has left the vacancy's neighbours, and bonds only to O74. That charge's energies and levels are those of the open vacancy with the passivant beside it.", "HSE06": 1.89, "HISS": 2.28, "TASK": 0.67, "r²SCAN": 1.04}, {"member": "N", "note": "In HSE06 these two charges are never the lowest together. With the passivant: In r²SCAN the search found a lower electronic state for charge +5, whose energy is given without a relaxation of its own. With the passivant: In HSE06 these atoms have left their sites in the clean stack, by up to 2.9 Å: in charge +5, +4 and +3, O75. The energies and levels of such a charge include that rearrangement. With the passivant: In HSE06 the far atoms' potential fits the model of charge +5 and +4 poorly, so its correction is less sure. ", "HSE06": 1.59, "HISS": 2.2, "TASK": 0.79, "r²SCAN": 0.83}], "agreement": {"margin": 0.05, "HISS against HSE06": {"on_each_member's_sign": {"agree": 2, "disagree": 0}, "on_each_pair's_order": {"agree": 1, "disagree": 0}, "mean_difference": 0.5, "mean_absolute_difference_as_percent_of_the_mean_size": 28.7, "mean_absolute_difference_in_changes_between_members_as_percent_of_their_mean_size": 73.3}, "TASK against HSE06": {"on_each_member's_sign": {"agree": 2, "disagree": 0}, "on_each_pair's_order": {"agree": 0, "disagree": 1}, "mean_difference": -1.01, "mean_absolute_difference_as_percent_of_the_mean_size": 58.0, "mean_absolute_difference_in_changes_between_members_as_percent_of_their_mean_size": 140.0}, "r²SCAN against HSE06": {"on_each_member's_sign": {"agree": 2, "disagree": 0}, "on_each_pair's_order": {"agree": 1, "disagree": 0}, "mean_difference": -0.805, "mean_absolute_difference_as_percent_of_the_mean_size": 46.3, "mean_absolute_difference_in_changes_between_members_as_percent_of_their_mean_size": 30.0}}}]}